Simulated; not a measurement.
{"formula": "CaFe2Si2B", "space_group": "P4/mmm", "property": "magnetic ordering temperature, exchange couplings and magnons", "method": {"name": "r²SCAN linear response, with a classical Monte Carlo", "program": "The DFT code and UppASD 6.0.2"}, "notes": ["The spins are turned slightly, with all the electrons free to relax, and the energy is mapped on E = −Σ J e·e over pairs of unit vectors, so a positive J favours parallel spins.", "The model leaves out anisotropy, which can hold a collinear order against a small gain.", "The Curie–Weiss temperature is much rougher than an ordering temperature, and can have the wrong sign where couplings compete.", "A coupling's neighbours are the number of such pairs that an atom of its first site has, on average.", "The remaining notes are on the crystal's structure and ground state.", "r²SCAN puts the magnetic metals Cr, Fe and Co too low in energy beside many of their compounds, so one that has been made can seem unstable, most of all where that element is among its competing phases.", "r²SCAN can give a metal moments that are too large, or that the real one lacks, and can choose the wrong order."], "caution": "Some of these results are doubtful; see the notes after them.", "structure": {"cell": {"a": 3.973, "c": 5.231}, "sites": [["Ca", "1a", 0, 0, 0], ["Fe", "2e", 0, 0.5, 0.5], ["Si", "2h", 0.5, 0.5, 0.2397], ["B", "1b", 0, 0, 0.5]], "relaxed_in": "r²SCAN", "starting_structure": "a calculated one from the Alexandria database"}, "values": {"neel_temperature_K": 746, "mean_field_temperature_K": 1400, "curie_weiss_temperature_K": 1290, "model_keeps_the_order": false, "magnon_bandwidth_meV": null, "mean_spins_with_what_they_induce_μB": {"Fe": 1.66}, "chief_couplings": [{"pair": "Fe–Fe", "distance_Å": 2.81, "neighbours": 4, "spins": "parallel", "J_meV": 91.2}, {"pair": "Fe–Fe", "distance_Å": 3.97, "neighbours": 2, "spins": "parallel", "J_meV": -15.9}, {"pair": "Fe–Fe", "distance_Å": 3.97, "neighbours": 2, "spins": "parallel", "J_meV": 10.1}, {"pair": "Fe–Fe", "distance_Å": 6.57, "neighbours": 4, "spins": "opposed", "J_meV": -3.8}, {"pair": "Fe–Fe", "distance_Å": 6.57, "neighbours": 4, "spins": "opposed", "J_meV": 3.3}]}, "ground_state": {"method": "r²SCAN", "program": "dft", "energy_above_hull_meV_per_atom": 100, "magnetic_order": "antiferromagnetic"}, "notes_on_the_results": {"notes": ["In this calculation it is a metal. The moment on B (0.14 μB) counts as induced, and not as a spin. Induced moments are by Hirshfeld's partitioning.", "All of one atom's couplings add up to: Fe +361 meV. In such a sum each counts as positive where it favours this order. The model fades them out between 12 and 24 Å, and each sum is of the faded ones, though the chief couplings are given whole. In the model, parallel spins lie 14 meV per spin above this order, with the structure held.", "Cooled in UppASD, the model ends in a spiral or canted state, 0.48 meV per spin below this order. That gain is 0.3% of the cooled state's energy. In that state the Fe–Fe pairs at 6.57 Å that are opposed in this order have a mean cosine of −0.71, and the Fe–Fe pairs at 8.17 Å that are opposed in this order have a mean cosine of −0.71.", "In a classical Monte Carlo (UppASD) the cooled state orders at 746 K, against 1400 K in mean field. That state isn't the collinear order that was calculated, but is nearly level with it and has no net moment either, so its temperatures are taken for the crystal's.", "The response is on a k-mesh of 845 points, with a smearing of 0.1 eV.", "A metal's distant couplings converge slowly. In our test on 142 metals of up to 16 atoms, by the force theorem, a k-mesh 1.5 times as fine, with the couplings faded out by 36 Å, changed the mean-field temperature by a median 1%. It changed those stiffnesses and magnon speeds that we would give as values by a median 3%, and one in ten by over 14%, and it reversed the order's stability against small turns in 9 of the metals."]}, "run_times": {"this_property": ["r²SCAN single point (12 atoms, 100 k-points, spin-polarised, light settings): 9 s on 4 vCPUs (AMD EPYC).", "r²SCAN single point with exchange couplings (12 atoms, 845 k-points, spin-polarised): 20 min on 8 vCPUs (Intel Xeon).", "UppASD, classical Heisenberg Monte Carlo temperature scan with the model's ground state (4 spins and 2,848 couplings per cell, supercells of some thousands of spins): 7.1 min on 4 vCPUs (AMD EPYC).", "Together these used 3.1 vCPU-hours."]}}